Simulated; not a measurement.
{"material": "amorphous Si₆₂B₂₂C₁₀N₆ at 2.080 g/cm³", "nominal_atomic_percent": {"B": 22.0, "C": 10.0, "N": 6.0, "Si": 62.0}, "how_its_cells_were_made": "Learned potentials (NEPs) cooled 6 melts of about 100 atoms (starting temperature 2900 to 3600 K) at 6.4 to 7.8 K/ps, at the stated density. Of several coolings of each, the amorphous one of lowest energy was annealed by the learned potential PET-MAD. The amorphous ones were 2 from NEP89 and 4 from the NEP fitted to PBEsol. VASP, in r²SCAN+rVV10 without spin, then relaxed each glass's atoms at 0 K. Springs hindered gas molecules from forming while it was hot. The density is an input. So fast a quench leaves far more dangling bonds than a real film has, and the composition may really crystallise or unmix.", "cell": "Number 5 of 6. One cell's values scatter about the glass's.", "atoms_in_the_cell": {"B": 22, "C": 10, "N": 6, "Si": 62}, "structure": {"method": "A learned potential's quench, last relaxed in r²SCAN+rVV10 by our DFT code.", "cubic_cell_side_angstrom": 12.035, "positions_angstrom": {"B": [[8.82, 4.4, 8.65], [5.77, 11.17, 10.79], [7.14, 7.89, 11.75], [9.45, 6.01, 8.37], [8.02, 5.99, 9.26], [6.43, 6.49, 0.45], [11.67, 5.26, 1.75], [9.97, 6.64, 0.76], [7.21, 7.78, 4.58], [6.92, 6.29, 6.3], [0.7, 5.19, 9.51], [10.17, 5.16, 2.62], [6.01, 9.2, 2.83], [4.64, 6.46, 0.45], [5.48, 8.05, 0.65], [10.19, 6.76, 9.67], [9.84, 1.23, 10.29], [0.63, 3.9, 8.41], [9.57, 6.77, 6.88], [7.9, 6.68, 7.63], [6.81, 11.85, 0.09], [7.01, 6.49, 10.6]], "C": [[0.9, 11.6, 3.68], [0.56, 2.8, 3.69], [9.93, 10.45, 3.25], [11.01, 11.83, 5.88], [10.14, 1.34, 3.33], [8.0, 0.15, 4.99], [10.1, 2.52, 6.23], [8.17, 8.89, 5.21], [5.38, 0.58, 3.38], [9.62, 4.37, 3.86]], "N": [[9.2, 5.91, 1.8], [6.97, 10.28, 2.94], [5.02, 9.04, 1.7], [6.01, 8.1, 3.8], [11.22, 5.98, 0.44], [7.52, 6.39, 4.9]], "Si": [[8.18, 8.59, 7.13], [5.03, 5.89, 5.93], [6.11, 0.46, 5.05], [5.79, 9.07, 10.78], [2.91, 0.78, 0.7], [5.73, 3.9, 4.83], [10.7, 2.84, 4.36], [9.7, 10.45, 1.28], [1.26, 11.62, 9.34], [1.37, 5.99, 2.82], [8.85, 0.24, 8.64], [7.55, 4.04, 10.17], [6.63, 11.88, 2.18], [10.38, 8.7, 10.1], [6.03, 2.56, 9.01], [3.53, 5.19, 7.56], [1.66, 11.22, 1.96], [10.5, 1.5, 1.5], [8.79, 0.52, 12.01], [6.37, 0.19, 9.11], [7.76, 3.66, 3.43], [1.05, 9.89, 4.61], [11.48, 2.56, 7.56], [4.52, 7.11, 3.97], [9.38, 0.7, 6.33], [11.05, 11.86, 3.96], [2.48, 9.28, 11.59], [3.69, 5.75, 2.12], [3.2, 9.28, 1.8], [9.1, 8.41, 0.06], [6.39, 2.57, 6.64], [11.35, 10.05, 6.35], [1.94, 3.56, 10.0], [0.37, 9.84, 10.68], [7.58, 5.39, 1.73], [9.69, 10.03, 8.3], [2.36, 8.08, 3.65], [11.79, 11.22, 0.58], [3.86, 1.44, 2.78], [5.26, 5.52, 10.83], [3.88, 3.72, 3.37], [3.85, 7.57, 10.83], [2.38, 6.19, 9.34], [8.62, 3.6, 6.83], [1.33, 2.33, 11.93], [11.86, 0.84, 10.79], [1.71, 4.19, 4.38], [11.19, 5.42, 10.79], [1.77, 1.24, 4.05], [8.93, 5.42, 5.32], [4.92, 0.5, 7.02], [8.27, 1.21, 3.35], [11.04, 8.97, 3.7], [1.94, 3.69, 6.73], [8.24, 10.44, 4.17], [3.6, 11.32, 10.95], [9.9, 8.14, 5.49], [2.55, 1.39, 6.34], [0.16, 3.23, 1.78], [0.45, 0.47, 7.14], [9.82, 3.37, 10.25], [4.18, 3.92, 9.44]]}}, "density": {"method": "It's an input.", "g_per_cm3": 2.08}, "pressure": {"method": "The static pressure at that density, in r²SCAN+rVV10 by our DFT code.", "known_error": "It was within 1.5 GPa of VASP's in 19 films. It depends on the quench, and isn't a prediction of a deposited film's stress.", "gpa": -5.8}, "thermal_conductivity": {"method": "Calculated by the harmonic theory of Allen and Feldman, in r²SCAN+rVV10 without spin, by our plane-wave PAW DFT code. That relaxed the cell's atoms again at its volume, to 0.003 eV/Å, and found its force constants by perturbation theory, at 500 eV and the k-point (¼, ¼, ¼). They were interpolated to 4×4×4 wavevectors. The long-ranged forces of the Born charges are left out in this cell, where the filled and empty levels at that k-point, which may be a defect's, lie within 0.5 eV, and the levels there are smeared by 0.05 eV. A mode's diffusivity sums its couplings to the others by the heat flux, and we gave that sum's delta function a Gaussian's standard deviation of 1.3 meV, which is four spacings of the lower half of the modes. The modes have Bose–Einstein statistics, and the structure is frozen at every temperature. Anharmonicity, the long free paths of sound waves, any electrons' heat and a film's interfaces are left out.", "known_error": "It failed its check, and can read far too low. For 17 films of silicon nitride, silicon and carbon at room temperature, it gave a median 0.7 of the measured value, and 0.4 to 1.0 for eight in ten. It told them apart no better than one constant does. Hydrogenated silicon came out at a third of the measured value, and a bulk diamond-like carbon at under a tenth. Three carbon films read 0.8 to 1.5 at room temperature, and 0.4 to 0.9 at 100 K.", "cautions": ["Some of these results are doubtful; see the notes after them."], "at_300_k_w_per_m_k": 0.665, "along_x_y_and_z_at_300_k_w_per_m_k": [0.724, 0.618, 0.654], "by_temperature_w_per_m_k": {"100 K": 0.368, "150 K": 0.503, "200 K": 0.584, "250 K": 0.634, "300 K": 0.665, "400 K": 0.701, "500 K": 0.719, "600 K": 0.73}, "notes_on_the_results": {"cautions": ["In this cell, halving or doubling the Gaussian changes the value at 100 K by 12%."]}}, "notes_on_the_results": {"remarks": ["The cells that count have small voids, as 2% of their volume lies over 2.5 Å from any atom."]}, "run_times": ["r²SCAN+rVV10 relaxation, perturbation theory and Allen–Feldman sums in our DFT code (100 atoms): 589 s on 16 vCPUs (AMD EPYC)."]}